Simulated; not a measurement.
{"series": "Core levels after adsorption of SO2 on the metals, nitrides and oxides that meet in selective deposition", "what_changes": "the surface", "about": "These values are gathered from the members' own records, and the series may have further members that aren't given here. A pair of members is compared in the methods that have both. The methods disagree on it if two put it in opposite orders, each by more than any stated margin, and it's otherwise too close to tell if one is within that margin. Signs are counted likewise. A percentage is null where the mean size is within the margin. Agreement between methods doesn't show that they're right.", "quantities": [{"quantity": "S 2p3/2 binding energy from the Fermi level, in eV", "methods_and_checks": ["Plane-wave PAW DFT in VASP 6.6.1, as the difference of total energies with and without a core hole, corrected on a surface for the hole's periodic images. Each functional takes the same structure, which r²SCAN+rVV10 in our DFT code relaxed, mostly from a learned potential's proposal. Each element's binding energies are tied to one measured line, so the functionals' agreement on their size shows little, and it's their changes between members that test them. The runs have a frozen core, and on our test molecules r²SCAN's 2p shifts of Al, Si, P and S were on average 6 to 7% larger than all-electron PySCF's, by up to 0.6 eV, and some metals' were off by as large a share or more. A small shift whose initial- and final-state parts nearly cancel can be off by a larger one. A member with unlike atoms of an element gives the sort that its note names. Unless the quantity names an element, that atom can be of another element from one member to the next, as the one that binds comes first. Outside metals each face has its own zero, its vacuum level, so a change of binding energy between faces includes that of their potentials, and spectra wouldn't show it as it stands. Members can differ in their site and coverage, and their own records have the known errors."], "members": [{"member": "bare Cu(111)", "note": "2p3/2 of S in SO2, bonded to 2 O, and to Cu of the surface", "r²SCAN": 164.0, "RPBE": 164.0, "PBEsol": 164.04}, {"member": "bare Ru(0001)", "note": "2p3/2 of S in SO2, bonded to 2 O, and to Ru of the surface", "r²SCAN": 164.27, "RPBE": 164.25, "PBEsol": 164.26}, {"member": "Ru(0001), with a quarter layer of O in hcp hollows (2×2)", "note": "2p3/2 of S in SO2, bonded to 2 O, and to 2 Ru of the surface", "r²SCAN": 164.88, "RPBE": 164.84, "PBEsol": 164.86}, {"member": "bare Mo(110)", "note": "2p3/2 of S in SO2, bonded to 2 O, and to Mo of the surface", "r²SCAN": 164.25, "RPBE": 164.18, "PBEsol": 164.21}, {"member": "bare TiN(100)", "note": "2p3/2 of S in SO2, bonded to 2 O, and to Ti of the surface; its sort is unchecked against measurements", "r²SCAN": 164.6, "RPBE": 164.47, "PBEsol": 164.46}], "agreement": {"margin": 0.1, "all methods": {"on_each_member's_sign": {"agree": 5, "disagree": 0}, "on_each_pair's_order": {"agree": 9, "disagree": 0, "too_close_to_tell": 1}}, "RPBE against r²SCAN": {"on_each_member's_sign": {"agree": 5, "disagree": 0}, "on_each_pair's_order": {"agree": 9, "disagree": 0, "too_close_to_tell": 1}, "mean_difference": -0.052, "mean_absolute_difference_as_percent_of_the_mean_size": 0.0, "mean_absolute_difference_in_changes_between_members_as_percent_of_their_mean_size": 14.7}, "PBEsol against r²SCAN": {"on_each_member's_sign": {"agree": 5, "disagree": 0}, "on_each_pair's_order": {"agree": 9, "disagree": 0, "too_close_to_tell": 1}, "mean_difference": -0.034, "mean_absolute_difference_as_percent_of_the_mean_size": 0.0, "mean_absolute_difference_in_changes_between_members_as_percent_of_their_mean_size": 18.5}}}, {"quantity": "shift from free SO2's S bonded to 2 O, in eV", "methods_and_checks": ["Plane-wave PAW DFT in VASP 6.6.1, as the difference of total energies with and without a core hole, corrected on a surface for the hole's periodic images. Each functional takes the same structure, which r²SCAN+rVV10 in our DFT code relaxed, mostly from a learned potential's proposal. Each element's binding energies are tied to one measured line, so the functionals' agreement on their size shows little, and it's their changes between members that test them. The runs have a frozen core, and on our test molecules r²SCAN's 2p shifts of Al, Si, P and S were on average 6 to 7% larger than all-electron PySCF's, by up to 0.6 eV, and some metals' were off by as large a share or more. A small shift whose initial- and final-state parts nearly cancel can be off by a larger one. A member with unlike atoms of an element gives the sort that its note names. Unless the quantity names an element, that atom can be of another element from one member to the next, as the one that binds comes first. Outside metals each face has its own zero, its vacuum level, so a change of binding energy between faces includes that of their potentials, and spectra wouldn't show it as it stands. Members can differ in their site and coverage, and their own records have the known errors."], "members": [{"member": "bare Cu(111)", "note": "2p3/2 of S in SO2, bonded to 2 O, and to Cu of the surface; counted from free SO2's S bonded to 2 O", "r²SCAN": -5.9, "RPBE": -5.83, "PBEsol": -5.56}, {"member": "bare Ru(0001)", "note": "2p3/2 of S in SO2, bonded to 2 O, and to Ru of the surface; counted from free SO2's S bonded to 2 O", "r²SCAN": -5.43, "RPBE": -5.32, "PBEsol": -5.09}, {"member": "Ru(0001), with a quarter layer of O in hcp hollows (2×2)", "note": "2p3/2 of S in SO2, bonded to 2 O, and to 2 Ru of the surface; counted from free SO2's S bonded to 2 O", "r²SCAN": -4.66, "RPBE": -4.58, "PBEsol": -4.37}, {"member": "bare Mo(110)", "note": "2p3/2 of S in SO2, bonded to 2 O, and to Mo of the surface; counted from free SO2's S bonded to 2 O", "r²SCAN": -5.86, "RPBE": -5.82, "PBEsol": -5.58}, {"member": "bare TiN(100)", "note": "2p3/2 of S in SO2, bonded to 2 O, and to Ti of the surface; counted from free SO2's S bonded to 2 O; its sort is unchecked against measurements", "r²SCAN": -7.44, "RPBE": -7.35, "PBEsol": -7.16}, {"member": "hydroxylated monoclinic HfO₂(-111), with 2.3 terminal OH and 2.3 bridging OH per nm²", "note": "2p3/2 of S in SO2, bonded to 2 O, and to O of the surface; counted from free SO2's S bonded to 2 O; its own record has a doubt; its sort is unchecked against measurements. Its energy was slow to settle, probably as electrons drifted into a level that the hole pulls down, so every functional's value may include some or all of that transfer.", "r²SCAN": -2.28, "HSE06": -2.23, "PBEsol": -2.36}], "agreement": {"margin": 0.1, "all methods": {"on_each_member's_sign": {"agree": 6, "disagree": 0}, "on_each_pair's_order": {"agree": 14, "disagree": 0, "too_close_to_tell": 1}}, "PBEsol against r²SCAN": {"on_each_member's_sign": {"agree": 6, "disagree": 0}, "on_each_pair's_order": {"agree": 14, "disagree": 0, "too_close_to_tell": 1}, "mean_difference": 0.242, "mean_absolute_difference_as_percent_of_the_mean_size": 5.1, "mean_absolute_difference_in_changes_between_members_as_percent_of_their_mean_size": 7.6}, "RPBE against r²SCAN": {"on_each_member's_sign": {"agree": 5, "disagree": 0}, "on_each_pair's_order": {"agree": 9, "disagree": 0, "too_close_to_tell": 1}, "mean_difference": 0.078, "mean_absolute_difference_as_percent_of_the_mean_size": 1.3, "mean_absolute_difference_in_changes_between_members_as_percent_of_their_mean_size": 2.7}}}, {"quantity": "O 1s binding energy from the Fermi level, in eV", "methods_and_checks": ["Plane-wave PAW DFT in VASP 6.6.1, as the difference of total energies with and without a core hole, corrected on a surface for the hole's periodic images. Each functional takes the same structure, which r²SCAN+rVV10 in our DFT code relaxed, mostly from a learned potential's proposal. Each element's binding energies are tied to one measured line, so the functionals' agreement on their size shows little, and it's their changes between members that test them. The runs have a frozen core, and on our test molecules r²SCAN's 2p shifts of Al, Si, P and S were on average 6 to 7% larger than all-electron PySCF's, by up to 0.6 eV, and some metals' were off by as large a share or more. A small shift whose initial- and final-state parts nearly cancel can be off by a larger one. A member with unlike atoms of an element gives the sort that its note names. Unless the quantity names an element, that atom can be of another element from one member to the next, as the one that binds comes first. Outside metals each face has its own zero, its vacuum level, so a change of binding energy between faces includes that of their potentials, and spectra wouldn't show it as it stands. Members can differ in their site and coverage, and their own records have the known errors."], "members": [{"member": "bare Cu(111)", "note": "1s of O in SO2, bonded to S, and to 2 Cu of the surface", "r²SCAN": 530.28, "RPBE": 530.32, "PBEsol": 530.5}, {"member": "bare Ru(0001)", "note": "1s of O in SO2, bonded to S, and to Ru of the surface", "r²SCAN": 530.22, "RPBE": 530.27, "PBEsol": 530.42}, {"member": "Ru(0001), with a quarter layer of O in hcp hollows (2×2)", "note": "1s of O in SO2, bonded to S, and to Ru of the surface", "r²SCAN": 530.3, "RPBE": 530.35, "PBEsol": 530.5}, {"member": "bare Mo(110)", "note": "1s of O in SO2, bonded to S, and to 2 Mo of the surface", "r²SCAN": 530.99, "RPBE": 530.99, "PBEsol": 531.18}, {"member": "bare TiN(100)", "note": "1s of O in SO2, bonded to S, and to Ti of the surface; its sort is unchecked against measurements", "r²SCAN": 530.93, "RPBE": 530.83, "PBEsol": 530.95}], "agreement": {"margin": 0.1, "all methods": {"on_each_member's_sign": {"agree": 5, "disagree": 0}, "on_each_pair's_order": {"agree": 6, "disagree": 0, "too_close_to_tell": 4}}, "RPBE against r²SCAN": {"on_each_member's_sign": {"agree": 5, "disagree": 0}, "on_each_pair's_order": {"agree": 6, "disagree": 0, "too_close_to_tell": 4}, "mean_difference": 0.008, "mean_absolute_difference_as_percent_of_the_mean_size": 0.0, "mean_absolute_difference_in_changes_between_members_as_percent_of_their_mean_size": 16.0}, "PBEsol against r²SCAN": {"on_each_member's_sign": {"agree": 5, "disagree": 0}, "on_each_pair's_order": {"agree": 6, "disagree": 0, "too_close_to_tell": 4}, "mean_difference": 0.166, "mean_absolute_difference_as_percent_of_the_mean_size": 0.0, "mean_absolute_difference_in_changes_between_members_as_percent_of_their_mean_size": 18.7}}}, {"quantity": "shift from free SO2's O bonded to S, in eV", "methods_and_checks": ["Plane-wave PAW DFT in VASP 6.6.1, as the difference of total energies with and without a core hole, corrected on a surface for the hole's periodic images. Each functional takes the same structure, which r²SCAN+rVV10 in our DFT code relaxed, mostly from a learned potential's proposal. Each element's binding energies are tied to one measured line, so the functionals' agreement on their size shows little, and it's their changes between members that test them. The runs have a frozen core, and on our test molecules r²SCAN's 2p shifts of Al, Si, P and S were on average 6 to 7% larger than all-electron PySCF's, by up to 0.6 eV, and some metals' were off by as large a share or more. A small shift whose initial- and final-state parts nearly cancel can be off by a larger one. A member with unlike atoms of an element gives the sort that its note names. Unless the quantity names an element, that atom can be of another element from one member to the next, as the one that binds comes first. Outside metals each face has its own zero, its vacuum level, so a change of binding energy between faces includes that of their potentials, and spectra wouldn't show it as it stands. Members can differ in their site and coverage, and their own records have the known errors."], "members": [{"member": "bare Cu(111)", "note": "1s of O in SO2, bonded to S, and to 2 Cu of the surface; counted from free SO2's O bonded to S", "r²SCAN": -4.74, "RPBE": -4.81, "PBEsol": -4.51}, {"member": "bare Ru(0001)", "note": "1s of O in SO2, bonded to S, and to Ru of the surface; counted from free SO2's O bonded to S", "r²SCAN": -4.6, "RPBE": -4.6, "PBEsol": -4.34}, {"member": "Ru(0001), with a quarter layer of O in hcp hollows (2×2)", "note": "1s of O in SO2, bonded to S, and to Ru of the surface; counted from free SO2's O bonded to S", "r²SCAN": -4.35, "RPBE": -4.37, "PBEsol": -4.13}, {"member": "bare Mo(110)", "note": "1s of O in SO2, bonded to S, and to 2 Mo of the surface; counted from free SO2's O bonded to S", "r²SCAN": -4.24, "RPBE": -4.3, "PBEsol": -4.02}, {"member": "bare TiN(100)", "note": "1s of O in SO2, bonded to S, and to Ti of the surface; counted from free SO2's O bonded to S; its sort is unchecked against measurements", "r²SCAN": -6.23, "RPBE": -6.28, "PBEsol": -6.08}, {"member": "hydroxylated monoclinic HfO₂(-111), with 2.3 terminal OH and 2.3 bridging OH per nm²", "note": "1s of O in SO2, bonded to S, and to Hf of the surface; counted from free SO2's O bonded to S; its sort is unchecked against measurements", "r²SCAN": -3.1, "HSE06": -3.06, "PBEsol": -3.12}], "agreement": {"margin": 0.1, "all methods": {"on_each_member's_sign": {"agree": 6, "disagree": 0}, "on_each_pair's_order": {"agree": 14, "disagree": 0, "too_close_to_tell": 1}}, "PBEsol against r²SCAN": {"on_each_member's_sign": {"agree": 6, "disagree": 0}, "on_each_pair's_order": {"agree": 15, "disagree": 0}, "mean_difference": 0.177, "mean_absolute_difference_as_percent_of_the_mean_size": 4.0, "mean_absolute_difference_in_changes_between_members_as_percent_of_their_mean_size": 9.4}, "RPBE against r²SCAN": {"on_each_member's_sign": {"agree": 5, "disagree": 0}, "on_each_pair's_order": {"agree": 9, "disagree": 0, "too_close_to_tell": 1}, "mean_difference": -0.04, "mean_absolute_difference_as_percent_of_the_mean_size": 0.8, "mean_absolute_difference_in_changes_between_members_as_percent_of_their_mean_size": 4.1}}}, {"quantity": "shift from the substrate's own line, of a surface atom that the species has changed, in eV", "methods_and_checks": ["Plane-wave PAW DFT in VASP 6.6.1, as the difference of total energies with and without a core hole, corrected on a surface for the hole's periodic images. Each functional takes the same structure, which r²SCAN+rVV10 in our DFT code relaxed, mostly from a learned potential's proposal. Each element's binding energies are tied to one measured line, so the functionals' agreement on their size shows little, and it's their changes between members that test them. The runs have a frozen core, and on our test molecules r²SCAN's 2p shifts of Al, Si, P and S were on average 6 to 7% larger than all-electron PySCF's, by up to 0.6 eV, and some metals' were off by as large a share or more. A small shift whose initial- and final-state parts nearly cancel can be off by a larger one. A member with unlike atoms of an element gives the sort that its note names. Unless the quantity names an element, that atom can be of another element from one member to the next, as the one that binds comes first. Outside metals each face has its own zero, its vacuum level, so a change of binding energy between faces includes that of their potentials, and spectra wouldn't show it as it stands. Members can differ in their site and coverage, and their own records have the known errors."], "members": [{"member": "bare Cu(111)", "note": "2p3/2 of surface Cu bonded to 9 Cu, and to O of the species", "r²SCAN": -0.32, "RPBE": -0.32, "PBEsol": -0.3}, {"member": "bare Ru(0001)", "note": "3d5/2 of surface Ru bonded to 9 Ru, and to O of the species", "r²SCAN": -0.14, "RPBE": -0.13, "PBEsol": -0.11}, {"member": "Ru(0001), with a quarter layer of O in hcp hollows (2×2)", "note": "3d5/2 of surface Ru bonded to 9 Ru, and to O of the species", "r²SCAN": -0.28, "RPBE": -0.25, "PBEsol": -0.23}, {"member": "bare Mo(110)", "note": "3d5/2 of surface Mo bonded to 10 Mo, and to O of the species", "r²SCAN": -0.01, "RPBE": -0.03, "PBEsol": -0.03}, {"member": "bare TiN(100)", "note": "2p3/2 of surface Ti bonded to 5 N, and to O of the species; its sort is unchecked against measurements", "r²SCAN": 0.61, "RPBE": 0.51, "PBEsol": 0.49}, {"member": "hydroxylated monoclinic HfO₂(-111), with 2.3 terminal OH and 2.3 bridging OH per nm²", "note": "4f7/2 of surface Hf bonded to 6 O, and to O of the species; its sort is unchecked against measurements", "r²SCAN": 0.3, "HSE06": 0.34, "PBEsol": 0.28}], "agreement": {"margin": 0.1, "all methods": {"on_each_member's_sign": {"agree": 5, "disagree": 0, "too_close_to_tell": 1}, "on_each_pair's_order": {"agree": 13, "disagree": 0, "too_close_to_tell": 2}}, "PBEsol against r²SCAN": {"on_each_member's_sign": {"agree": 5, "disagree": 0, "too_close_to_tell": 1}, "on_each_pair's_order": {"agree": 13, "disagree": 0, "too_close_to_tell": 2}, "mean_difference": -0.01, "mean_absolute_difference_as_percent_of_the_mean_size": 15.7, "mean_absolute_difference_in_changes_between_members_as_percent_of_their_mean_size": 16.0}, "RPBE against r²SCAN": {"on_each_member's_sign": {"agree": 4, "disagree": 0, "too_close_to_tell": 1}, "on_each_pair's_order": {"agree": 8, "disagree": 0, "too_close_to_tell": 2}, "mean_difference": -0.016, "mean_absolute_difference_as_percent_of_the_mean_size": 11.8, "mean_absolute_difference_in_changes_between_members_as_percent_of_their_mean_size": 13.6}}}]}